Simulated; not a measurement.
{"formula": "Mn3Pd2Au", "space_group": "P4/mmm", "property": "electric field gradients and quadrupole couplings", "method": {"name": "r²SCAN", "program": "our DFT code", "known_error": "These runs use our DFT code's usual PAW data, as the ground state did."}, "notes": ["The gradients are for atoms at rest. Vzz is the tensor's principal value of largest size. A coupling is the size of eQVzz/h, for the isotope's tabulated quadrupole moment Q (Stone, IAEA, INDC(NDS)-0833, 2021). A site's number counts its element's sites in the structure's order.", "Spin–orbit coupling is left out, which can move the gradients at and beside Au. In our tests it moved some heavy elements' by next to nothing, and Bi's in Bi₂Se₃ by over half.", "The gradients are those of the magnetic state, whose order, uneven filling of the orbitals or slight distortion can give a site a gradient or an asymmetry that the structure's symmetry forbids. Where it makes a site's atoms differ, the largest is given. An NQR line leaves out the hyperfine field of that order, which would split it.", "The remaining notes are on the crystal's structure and ground state.", "r²SCAN can give a metal moments that are too large, or that the real one lacks, and can choose the wrong order.", "r²SCAN's large moments on Mn made several metals' volumes over 5% too large in our tests."], "caution": "Some of these results are doubtful; see the notes after them.", "values": {"sites": {"Mn1": {"Vzz_1e21_V_per_m2": -1.66, "asymmetry": 0.0, "isotope": "55Mn", "quadrupole_coupling_size_MHz": 13.2, "highest_NQR_line_MHz": 3.97}, "Mn2": {"Vzz_1e21_V_per_m2": -1.15, "asymmetry": 0.0, "isotope": "55Mn", "quadrupole_coupling_size_MHz": 9.17, "highest_NQR_line_MHz": 2.75}, "Pd": {"Vzz_1e21_V_per_m2": 4.14, "asymmetry": 0.0, "isotope": "105Pd", "quadrupole_coupling_size_MHz": 66.0, "highest_NQR_line_MHz": 19.8}, "Au": {"Vzz_1e21_V_per_m2": -0.95, "asymmetry": 0.0, "Vzz_axis": "along c", "isotope": "197Au", "quadrupole_coupling_size_MHz": 12.6, "highest_NQR_line_MHz": 6.28}}}, "structure": {"cell": {"a": 2.871, "c": 11.116}, "sites": [["Mn", "1a", 0, 0, 0], ["Mn", "2g", 0, 0, 0.3233], ["Pd", "2h", 0.5, 0.5, 0.1614], ["Au", "1d", 0.5, 0.5, 0.5]], "relaxed_in": "r²SCAN", "starting_structure": "a calculated one from the Alexandria database"}, "ground_state": {"method": "r²SCAN", "program": "our DFT code", "energy_above_hull_meV_per_atom": 22, "magnetic_order": "antiferromagnetic"}, "notes_on_the_results": {"notes": ["At Au, a coarser mesh of k-points changes the gradient by 15%.", "By Löwdin's projections in our DFT code, Au's d orbitals hold 9.69 electrons, and dxy + dx²−y² − (dxz + dyz)/2 − dz² is 0.00, with z along the axis of Vzz. These counts move charge from anions to cations, so they compare only between sites with like neighbours, and to about 0.03 electron. A positive imbalance makes Vzz more positive, but uneven p orbitals, which aren't counted, often outweigh it.", "The gradient at Pd is what is left of large parts that cancel. In our repeats of gradients over 0.3 × 10²¹ V/m² that passed our other checks, our DFT code's and VASP's sizes differed by over a quarter at 3 of 36 sites of Pd.", "The gradient at Au is less sure than the known error says. Those of linear gold(I) were 11 to 38% too small, and those of square-planar gold(III) up to 1.9 mm/s off, most of all where the measured one is near zero.", "At Mn1, Mn2 and Pd, a coarser mesh of k-points may change the gradient by up to a quarter, or by 0.04 × 10²¹ V/m² where it is small.", "The remaining notes are on the crystal's structure and ground state.", "The crystal's relaxation moved far from the starting structure."]}, "run_times": {"this_property": ["Our DFT code, r²SCAN single point with electric field gradients (12 atoms, 1,024 k-points, spin-polarised): 48 s on 16 vCPUs (Intel Xeon).", "Our DFT code, r²SCAN single point with electric field gradients on a coarser k-mesh as a check (12 atoms, 576 k-points, spin-polarised): 2.5 min on 4 vCPUs (Intel Xeon).", "Our DFT code, r²SCAN single point (12 atoms, 512 k-points, spin-polarised): 14 s on 16 vCPUs (AMD EPYC).", "Together these used 27 vCPU-minutes."]}}